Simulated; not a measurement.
{"series": "added HF, on bare GaAs(110)", "what_changes": "the coverage", "about": "These values are gathered from the members' own records, and the series may have further members that aren't given here. A pair of members is compared in the methods that have both. The methods disagree on it if two put it in opposite orders, each by more than any stated margin, and it's otherwise too close to tell if one is within that margin. Signs are counted likewise. A percentage is null where the mean size is within the margin. Agreement between methods doesn't show that they're right.", "quantities": [{"quantity": "the mean energy of HF(g) → HF(surface, split or whole), in eV", "methods_and_checks": ["r²SCAN+rVV10, on the lowest structures that a search on learned potentials and DFT's relaxations found. A mean or a change counts from the starting surface. RPBE, rev-vdW-DF2 and HSE06 are single points on the r²SCAN+rVV10 structures and lattice, and of those only rev-vdW-DF2 has dispersion. The cell keeps the untreated lattice, so a modified layer can be strained. Energies have no zero-point, thermal or spin–orbit terms, and none is a barrier. Against measurements, r²SCAN+rVV10 overbound atoms on metals by a mean 12% of their bonds (28% for halogens), where RPBE erred by 5%, and its shifts of levels were off by 38%. Both missed our marks. No binding energy was checked on a semiconductor."], "members": [{"member": "0.7 per nm², or 1/6 for each (1×1) cell of the unreconstructed face", "note": "The added atoms lie on the surface, and break none of its back bonds. Still whole: 0 of the 1 HF.", "r²SCAN+rVV10": -0.96, "RPBE": -0.49, "rev-vdW-DF2": -0.76, "HSE06": -0.7}, {"member": "2.2 per nm², or 1/2 for each (1×1) cell of the unreconstructed face", "note": "The added atoms lie on the surface, and break none of its back bonds. Still whole: 0 of the 3 HF.", "r²SCAN+rVV10": -1.06, "RPBE": -0.57, "rev-vdW-DF2": -0.83, "HSE06": -0.8}, {"member": "4.4 per nm², or 1 for each (1×1) cell of the unreconstructed face", "note": "The added atoms lie on the surface, and break none of its back bonds. Still whole: 0 of the 6 HF.", "r²SCAN+rVV10": -1.12, "RPBE": -0.61, "rev-vdW-DF2": -0.88, "HSE06": -0.87}, {"member": "6.7 per nm², or 3/2 for each (1×1) cell of the unreconstructed face", "note": "The added atoms lie on the surface, and break none of its back bonds. Still whole: 3 of the 9 HF.", "r²SCAN+rVV10": -0.92, "RPBE": -0.47, "rev-vdW-DF2": -0.73, "HSE06": -0.7}, {"member": "8.9 per nm², or 2 for each (1×1) cell of the unreconstructed face", "note": "The added atoms lie on the surface, and break none of its back bonds. Still whole: 8 of the 12 HF.", "r²SCAN+rVV10": -0.83, "RPBE": -0.42, "rev-vdW-DF2": -0.69, "HSE06": -0.63}], "agreement": {"margin": 0.03, "all methods": {"on_each_member's_sign": {"agree": 5, "disagree": 0}, "on_each_pair's_order": {"agree": 9, "disagree": 0, "too_close_to_tell": 1}}, "RPBE against r²SCAN+rVV10": {"on_each_member's_sign": {"agree": 5, "disagree": 0}, "on_each_pair's_order": {"agree": 9, "disagree": 0, "too_close_to_tell": 1}, "mean_difference": 0.466, "mean_absolute_difference_as_percent_of_the_mean_size": 47.6, "mean_absolute_difference_in_changes_between_members_as_percent_of_their_mean_size": 33.3}, "rev-vdW-DF2 against r²SCAN+rVV10": {"on_each_member's_sign": {"agree": 5, "disagree": 0}, "on_each_pair's_order": {"agree": 9, "disagree": 0, "too_close_to_tell": 1}, "mean_difference": 0.2, "mean_absolute_difference_as_percent_of_the_mean_size": 20.4, "mean_absolute_difference_in_changes_between_members_as_percent_of_their_mean_size": 33.3}, "HSE06 against r²SCAN+rVV10": {"on_each_member's_sign": {"agree": 5, "disagree": 0}, "on_each_pair's_order": {"agree": 9, "disagree": 0, "too_close_to_tell": 1}, "mean_difference": 0.238, "mean_absolute_difference_as_percent_of_the_mean_size": 24.3, "mean_absolute_difference_in_changes_between_members_as_percent_of_their_mean_size": 22.2}}}, {"quantity": "the rise of the vacuum level over the slab's inside, in eV", "methods_and_checks": ["r²SCAN+rVV10, on the lowest structures that a search on learned potentials and DFT's relaxations found. A mean or a change counts from the starting surface. RPBE, rev-vdW-DF2 and HSE06 are single points on the r²SCAN+rVV10 structures and lattice, and of those only rev-vdW-DF2 has dispersion. The cell keeps the untreated lattice, so a modified layer can be strained. Energies have no zero-point, thermal or spin–orbit terms, and none is a barrier. Against measurements, r²SCAN+rVV10 overbound atoms on metals by a mean 12% of their bonds (28% for halogens), where RPBE erred by 5%, and its shifts of levels were off by 38%. Both missed our marks. No binding energy was checked on a semiconductor."], "members": [{"member": "0.7 per nm², or 1/6 for each (1×1) cell of the unreconstructed face", "r²SCAN+rVV10": 0.21, "RPBE": 0.21, "rev-vdW-DF2": 0.21, "HSE06": 0.22}, {"member": "2.2 per nm², or 1/2 for each (1×1) cell of the unreconstructed face", "r²SCAN+rVV10": 0.57, "RPBE": 0.6, "rev-vdW-DF2": 0.6, "HSE06": 0.61}, {"member": "4.4 per nm², or 1 for each (1×1) cell of the unreconstructed face", "r²SCAN+rVV10": 1.02, "RPBE": 1.07, "rev-vdW-DF2": 1.08, "HSE06": 1.1}, {"member": "6.7 per nm², or 3/2 for each (1×1) cell of the unreconstructed face", "r²SCAN+rVV10": 1.51, "RPBE": 1.55, "rev-vdW-DF2": 1.56, "HSE06": 1.6}, {"member": "8.9 per nm², or 2 for each (1×1) cell of the unreconstructed face", "r²SCAN+rVV10": 1.0, "RPBE": 1.03, "rev-vdW-DF2": 1.05, "HSE06": 1.07}], "agreement": {"margin": 0.03, "all methods": {"on_each_member's_sign": {"agree": 5, "disagree": 0}, "on_each_pair's_order": {"agree": 9, "disagree": 0, "too_close_to_tell": 1}}, "RPBE against r²SCAN+rVV10": {"on_each_member's_sign": {"agree": 5, "disagree": 0}, "on_each_pair's_order": {"agree": 9, "disagree": 0, "too_close_to_tell": 1}, "mean_difference": 0.03, "mean_absolute_difference_as_percent_of_the_mean_size": 3.5, "mean_absolute_difference_in_changes_between_members_as_percent_of_their_mean_size": 3.6}, "rev-vdW-DF2 against r²SCAN+rVV10": {"on_each_member's_sign": {"agree": 5, "disagree": 0}, "on_each_pair's_order": {"agree": 9, "disagree": 0, "too_close_to_tell": 1}, "mean_difference": 0.038, "mean_absolute_difference_as_percent_of_the_mean_size": 4.4, "mean_absolute_difference_in_changes_between_members_as_percent_of_their_mean_size": 4.6}, "HSE06 against r²SCAN+rVV10": {"on_each_member's_sign": {"agree": 5, "disagree": 0}, "on_each_pair's_order": {"agree": 9, "disagree": 0, "too_close_to_tell": 1}, "mean_difference": 0.058, "mean_absolute_difference_as_percent_of_the_mean_size": 6.7, "mean_absolute_difference_in_changes_between_members_as_percent_of_their_mean_size": 6.6}}}, {"quantity": "the energy to take off GaF(g), in eV", "methods_and_checks": ["r²SCAN+rVV10. Each value is one local removal from the lowest structure that a search found, with ligands from within 5 Å. What stays behind was only relaxed, so a value is an upper bound, and can jump by several eV between members with the atom that was within reach and how well its hole heals. All the methods share those structures, so their agreement doesn't make such a jump a trend in etching. None has been checked against a measurement. RPBE, rev-vdW-DF2 and HSE06 are single points on the r²SCAN+rVV10 structures and lattice, and of those only rev-vdW-DF2 has dispersion. The cell keeps the untreated lattice, so a modified layer can be strained. Energies have no zero-point, thermal or spin–orbit terms, and none is a barrier."], "members": [{"member": "0.7 per nm², or 1/6 for each (1×1) cell of the unreconstructed face", "note": "Bonds cut: 3 As–Ga. It had 1 of its 1 ligand already.", "r²SCAN+rVV10": 2.72, "RPBE": 1.44, "rev-vdW-DF2": 1.9, "HSE06": 2.32}, {"member": "2.2 per nm², or 1/2 for each (1×1) cell of the unreconstructed face", "note": "Bonds cut: 3 As–Ga. It had 1 of its 1 ligand already.", "r²SCAN+rVV10": 2.85, "RPBE": 1.56, "rev-vdW-DF2": 2.02, "HSE06": 2.46}, {"member": "4.4 per nm², or 1 for each (1×1) cell of the unreconstructed face", "note": "Bonds cut: 3 As–Ga. It had 1 of its 1 ligand already. Its own record lists a doubt.", "r²SCAN+rVV10": 4.03, "RPBE": 2.47, "rev-vdW-DF2": 2.91, "HSE06": 3.98}, {"member": "6.7 per nm², or 3/2 for each (1×1) cell of the unreconstructed face", "note": "Bonds cut: 3 As–Ga. It had 1 of its 1 ligand already.", "r²SCAN+rVV10": 3.17, "RPBE": 1.93, "rev-vdW-DF2": 2.32, "HSE06": 2.83}, {"member": "8.9 per nm², or 2 for each (1×1) cell of the unreconstructed face", "note": "Bonds cut: 1 F–H, 3 As–Ga and 1 Ga–F. It had 1 of its 1 ligand, but by the net change it left 1 of those behind, and took 1 from other atoms.", "r²SCAN+rVV10": 3.21, "RPBE": 1.69, "rev-vdW-DF2": 2.23, "HSE06": 2.72}], "agreement": {"margin": 0.03, "all methods": {"on_each_member's_sign": {"agree": 5, "disagree": 0}, "on_each_pair's_order": {"agree": 9, "disagree": 1}}, "RPBE against r²SCAN+rVV10": {"on_each_member's_sign": {"agree": 5, "disagree": 0}, "on_each_pair's_order": {"agree": 9, "disagree": 1}, "mean_difference": -1.38, "mean_absolute_difference_as_percent_of_the_mean_size": 43.1, "mean_absolute_difference_in_changes_between_members_as_percent_of_their_mean_size": 29.5}, "rev-vdW-DF2 against r²SCAN+rVV10": {"on_each_member's_sign": {"agree": 5, "disagree": 0}, "on_each_pair's_order": {"agree": 9, "disagree": 1}, "mean_difference": -0.92, "mean_absolute_difference_as_percent_of_the_mean_size": 28.8, "mean_absolute_difference_in_changes_between_members_as_percent_of_their_mean_size": 25.2}, "HSE06 against r²SCAN+rVV10": {"on_each_member's_sign": {"agree": 5, "disagree": 0}, "on_each_pair's_order": {"agree": 9, "disagree": 1}, "mean_difference": -0.334, "mean_absolute_difference_as_percent_of_the_mean_size": 10.5, "mean_absolute_difference_in_changes_between_members_as_percent_of_their_mean_size": 31.5}}}, {"quantity": "the mean energy of HF(g) → HF(surface, split or whole), with the RPA, in eV", "methods_and_checks": ["r²SCAN+rVV10, as for the other mean energy. The RPA is exact exchange and the random-phase approximation's correlation on PBEsol's orbitals, in the DFT code, as single points without spin on the r²SCAN+rVV10 structures, and rSE adds renormalised single excitations. The slabs have one shifted k-point, or 2×2 where that needed a large correction, and 10 Å or more of vacuum, and the response a cutoff of 200 eV, with the DFT code's own corrections for the mesh and that cutoff. A 2×2 mesh moved three such energies by at most 2%, and six with large corrections by 1 to 22% (about 0.02 eV at most). 400 eV moved three on Si(100) by about 1%. These values haven't been checked against measurements."], "members": [{"member": "0.7 per nm², or 1/6 for each (1×1) cell of the unreconstructed face", "r²SCAN+rVV10": -0.96, "RPA": -0.74, "RPA+rSE": -1.05}, {"member": "2.2 per nm², or 1/2 for each (1×1) cell of the unreconstructed face", "r²SCAN+rVV10": -1.06, "RPA": -0.84, "RPA+rSE": -1.15}, {"member": "4.4 per nm², or 1 for each (1×1) cell of the unreconstructed face", "r²SCAN+rVV10": -1.12, "RPA": -0.92, "RPA+rSE": -1.23}, {"member": "6.7 per nm², or 3/2 for each (1×1) cell of the unreconstructed face", "r²SCAN+rVV10": -0.92, "RPA": -0.74, "RPA+rSE": -0.98}, {"member": "8.9 per nm², or 2 for each (1×1) cell of the unreconstructed face", "r²SCAN+rVV10": -0.83, "RPA": -0.64, "RPA+rSE": -0.81}], "agreement": {"margin": 0.03, "all methods": {"on_each_member's_sign": {"agree": 5, "disagree": 0}, "on_each_pair's_order": {"agree": 9, "disagree": 0, "too_close_to_tell": 1}}, "RPA against r²SCAN+rVV10": {"on_each_member's_sign": {"agree": 5, "disagree": 0}, "on_each_pair's_order": {"agree": 9, "disagree": 0, "too_close_to_tell": 1}, "mean_difference": 0.202, "mean_absolute_difference_as_percent_of_the_mean_size": 20.7, "mean_absolute_difference_in_changes_between_members_as_percent_of_their_mean_size": 15.3}, "RPA+rSE against r²SCAN+rVV10": {"on_each_member's_sign": {"agree": 5, "disagree": 0}, "on_each_pair's_order": {"agree": 10, "disagree": 0}, "mean_difference": -0.066, "mean_absolute_difference_as_percent_of_the_mean_size": 7.6, "mean_absolute_difference_in_changes_between_members_as_percent_of_their_mean_size": 40.3}}}, {"quantity": "the energy to take off GaF₃(g), in eV", "methods_and_checks": ["r²SCAN+rVV10. Each value is one local removal from the lowest structure that a search found, with ligands from within 5 Å. What stays behind was only relaxed, so a value is an upper bound, and can jump by several eV between members with the atom that was within reach and how well its hole heals. All the methods share those structures, so their agreement doesn't make such a jump a trend in etching. None has been checked against a measurement. RPBE, rev-vdW-DF2 and HSE06 are single points on the r²SCAN+rVV10 structures and lattice, and of those only rev-vdW-DF2 has dispersion. The cell keeps the untreated lattice, so a modified layer can be strained. Energies have no zero-point, thermal or spin–orbit terms, and none is a barrier."], "members": [{"member": "2.2 per nm², or 1/2 for each (1×1) cell of the unreconstructed face", "note": "Bonds cut: 3 As–Ga and 2 Ga–F. It had 1 of its 3 ligands, and took 2 from other atoms.", "r²SCAN+rVV10": 3.41, "RPBE": 2.2, "rev-vdW-DF2": 2.85, "HSE06": 2.91}, {"member": "4.4 per nm², or 1 for each (1×1) cell of the unreconstructed face", "note": "Bonds cut: 3 As–Ga and 2 Ga–F. It had 1 of its 3 ligands, and took 2 from other atoms.", "r²SCAN+rVV10": 3.68, "RPBE": 2.43, "rev-vdW-DF2": 3.06, "HSE06": 3.2}, {"member": "6.7 per nm², or 3/2 for each (1×1) cell of the unreconstructed face", "note": "Bonds cut: 2 F–H and 3 As–Ga. It had 1 of its 3 ligands, and took 2 from other atoms.", "r²SCAN+rVV10": 2.83, "RPBE": 1.79, "rev-vdW-DF2": 2.42, "HSE06": 2.45}, {"member": "8.9 per nm², or 2 for each (1×1) cell of the unreconstructed face", "note": "Bonds cut: 3 As–Ga, 2 F–H and 1 Ga–F. It had 1 of its 3 ligands, and took 2 from other atoms.", "r²SCAN+rVV10": 4.12, "RPBE": 2.61, "rev-vdW-DF2": 3.52, "HSE06": 3.57}], "agreement": {"margin": 0.03, "all methods": {"on_each_member's_sign": {"agree": 4, "disagree": 0}, "on_each_pair's_order": {"agree": 6, "disagree": 0}}, "RPBE against r²SCAN+rVV10": {"on_each_member's_sign": {"agree": 4, "disagree": 0}, "on_each_pair's_order": {"agree": 6, "disagree": 0}, "mean_difference": -1.25, "mean_absolute_difference_as_percent_of_the_mean_size": 35.7, "mean_absolute_difference_in_changes_between_members_as_percent_of_their_mean_size": 35.0}, "rev-vdW-DF2 against r²SCAN+rVV10": {"on_each_member's_sign": {"agree": 4, "disagree": 0}, "on_each_pair's_order": {"agree": 6, "disagree": 0}, "mean_difference": -0.548, "mean_absolute_difference_as_percent_of_the_mean_size": 15.6, "mean_absolute_difference_in_changes_between_members_as_percent_of_their_mean_size": 16.2}, "HSE06 against r²SCAN+rVV10": {"on_each_member's_sign": {"agree": 4, "disagree": 0}, "on_each_pair's_order": {"agree": 6, "disagree": 0}, "mean_difference": -0.478, "mean_absolute_difference_as_percent_of_the_mean_size": 13.6, "mean_absolute_difference_in_changes_between_members_as_percent_of_their_mean_size": 12.8}}}, {"quantity": "the energy to take off AsF₃(g), in eV", "methods_and_checks": ["r²SCAN+rVV10. Each value is one local removal from the lowest structure that a search found, with ligands from within 5 Å. What stays behind was only relaxed, so a value is an upper bound, and can jump by several eV between members with the atom that was within reach and how well its hole heals. All the methods share those structures, so their agreement doesn't make such a jump a trend in etching. None has been checked against a measurement. RPBE, rev-vdW-DF2 and HSE06 are single points on the r²SCAN+rVV10 structures and lattice, and of those only rev-vdW-DF2 has dispersion. The cell keeps the untreated lattice, so a modified layer can be strained. Energies have no zero-point, thermal or spin–orbit terms, and none is a barrier."], "members": [{"member": "2.2 per nm², or 1/2 for each (1×1) cell of the unreconstructed face", "note": "Bonds cut: 3 As–Ga, 1 As–H and 3 Ga–F. It had none of its 3 ligands, and took 3 from other atoms. With the rest in its lowest known form it would be 4.34 eV in r²SCAN+rVV10.", "r²SCAN+rVV10": 5.04, "RPBE": 3.34, "rev-vdW-DF2": 3.97, "HSE06": 4.47}, {"member": "4.4 per nm², or 1 for each (1×1) cell of the unreconstructed face", "note": "Bonds cut: 3 Ga–F, 3 As–Ga and 1 As–H. It had none of its 3 ligands, and took 3 from other atoms.", "r²SCAN+rVV10": 5.14, "RPBE": 3.21, "rev-vdW-DF2": 3.83, "HSE06": 4.52}], "agreement": {"margin": 0.03, "all methods": {"on_each_member's_sign": {"agree": 2, "disagree": 0}, "on_each_pair's_order": {"agree": 0, "disagree": 1}}, "RPBE against r²SCAN+rVV10": {"on_each_member's_sign": {"agree": 2, "disagree": 0}, "on_each_pair's_order": {"agree": 0, "disagree": 1}, "mean_difference": -1.81, "mean_absolute_difference_as_percent_of_the_mean_size": 35.7, "mean_absolute_difference_in_changes_between_members_as_percent_of_their_mean_size": 230.0}, "rev-vdW-DF2 against r²SCAN+rVV10": {"on_each_member's_sign": {"agree": 2, "disagree": 0}, "on_each_pair's_order": {"agree": 0, "disagree": 1}, "mean_difference": -1.19, "mean_absolute_difference_as_percent_of_the_mean_size": 23.4, "mean_absolute_difference_in_changes_between_members_as_percent_of_their_mean_size": 240.0}, "HSE06 against r²SCAN+rVV10": {"on_each_member's_sign": {"agree": 2, "disagree": 0}, "on_each_pair's_order": {"agree": 1, "disagree": 0}, "mean_difference": -0.595, "mean_absolute_difference_as_percent_of_the_mean_size": 11.7, "mean_absolute_difference_in_changes_between_members_as_percent_of_their_mean_size": 50.0}}}]}